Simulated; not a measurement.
{"material": "amorphous SiO₂/largely crystalline HfO₂ with an oxide layer of 75% Th and 25% Ba", "family": "dipole layers between amorphous silica and largely crystalline hafnia", "design": {"dopant": "Th", "codopant": "Ba", "share": 25}, "added_cations_1e14_per_cm2": {"Ba": 1.81, "Th": 5.44}, "method": "Learned potentials made this structure. NEP89 quenched the two films, and PET-MAD relaxed them, and then, with every mass set to 25 u, melted the middle of the stack at 5000 K, held it at 3200 K for 4.5 ps, cooled it to 1400 K in 9 ps and then to 100 K, and relaxed it. r²SCAN at 500 eV (PAW, Γ point, dipole correction) then relaxed it for up to 12 steps, towards 0.12 eV/Å. Atoms tagged 0 stayed where the potentials put them, and those tagged 2 moved as one body. The undoped stacks' and crystalline oxides' values were calculated beforehand in the DFT code, with the same PAW files. A threshold shift is the vacuum step of a blank, which is the same stack with a layer of HfO₂, less this stack's.", "check_against_measurements": "This method missed its check: for six elements, differences between mean shifts were 0.32 V off, where 0.25 was allowed and predicting no change gives 0.44. That supports a large change's direction, and not its size. The other quantities are unchecked. No measured shift was compared for Ba. No measured shift was compared for Th.", "limits": "There is no silicon channel, gate metal or fixed charge, and the layer was put at the interface by hand. The potentials have no explicit long-range electrostatics. PET-MAD's energies favour large dipoles more than r²SCAN's do, so it probably exaggerates differences between layers. The slab's free faces can set its gap. The melt's height is fixed by an assumed volume for each oxide, which the added thickness mostly repeats.", "note": "This is one small glass. Its step scatters from glass to glass by 0.6 to 1.2 V, depending on the layer, so only the mean of many is a prediction. A state's shares are as the DFT code divides it among the atoms, and another division would give other shares.", "zero_of_the_shifts": "The blank only adds HfO₂ to HfO₂, which should shift nothing, yet its vacuum step lies 0.26 ± 0.05 V from that of the stack with no layer, for an unknown cause. So the zero of these shifts is unsure by about that much, and those from the blank were mostly more negative than the measured ones.", "threshold_shift_of_all_cells_V": {"mean": -0.793, "standard_error": 0.072, "cells": 128, "mean_from_the_stack_with_no_layer": -0.529}, "r2SCAN": {"vacuum_step_hafnia_less_silica_eV": -0.619, "slab_gap_eV": 4.184, "highest_filled_state_shares": {"O": 0.92, "Si": 0.01, "Hf": 0.02, "Ba": 0.0, "Th": 0.05}, "lowest_empty_state_shares": {"O": 0.39, "Si": 0.0, "Hf": 0.6, "Ba": 0.0, "Th": 0.0}, "threshold_shift_V": -0.379, "largest_force_left_eV_per_angstrom": 0.116, "dopants": {"Ba": {"effective_coordination_number": 6.09, "oxygen_bond_angstrom": 2.717, "share_of_its_oxygens_on_Si": 0.31, "share_of_its_oxygens_on_Hf": 0.77}, "Th": {"effective_coordination_number": 5.58, "oxygen_bond_angstrom": 2.343, "share_of_its_oxygens_on_Si": 0.35, "share_of_its_oxygens_on_Hf": 0.62}}, "Si_O_Si_bridges": 42, "oxygens_on_one_Si": 12, "O_O_bonds": 0}, "structure_from_the_learned_potentials": {"cell_angstrom": [10.5, 10.5, 30.0], "elements": "O O Si Si Si Si O Si O O O Si O O O O O O O O Si Si Si Si O O O O O O O Si O O O O O O Si O Si O O O Si Si Si Si O O Si Si Si O O O Si O O O O O O Si Si Si O O O O O O Hf O O O Hf O Hf O O Hf Hf O Hf O O O O Hf O Hf Hf O O O O O O O O O O O O O O O O Hf O O Hf Hf O Hf O O O O Hf Hf Hf O Hf Hf Hf Hf O O O O O O Hf O O O O Hf Hf O O Hf O O O O Ba O Th O Th Ba Th O Th O O O O O Th Th O O", "tags": "0100001111100111010100100100001000100110110110111110111110110001001100001121112222212221222111221122212121111112122221121212122112112221121121211111111111111111111111", "positions_angstrom": [[1.488, 1.186, 7.108], [6.045, 4.04, 12.971], [5.208, 3.607, 6.452], [2.001, 6.512, 8.673], [0.108, 1.765, 7.802], [2.524, 10.424, 6.882], [0.151, 3.745, 11.257], [8.754, 5.392, 15.932], [7.526, 6.353, 13.413], [3.73, 1.928, 13.149], [7.176, 1.883, 11.945], [10.142, 4.735, 8.102], [2.964, 9.984, 8.401], [9.75, 8.397, 10.14], [8.302, 0.06, 13.558], [8.941, 4.453, 17.222], [0.076, 7.246, 5.308], [0.625, 8.015, 12.469], [6.92, 10.474, 6.32], [7.748, 4.401, 15.04], [5.449, 0.636, 6.654], [6.545, 5.991, 6.594], [5.404, 7.67, 10.581], [3.738, 6.014, 6.317], [5.057, 3.62, 8.068], [6.192, 3.69, 10.274], [7.717, 6.801, 5.838], [5.443, 2.107, 5.975], [2.614, 6.814, 5.484], [1.752, 9.341, 5.95], [4.749, 9.077, 9.936], [5.653, 4.68, 9.132], [9.348, 0.839, 7.293], [1.266, 7.563, 7.677], [7.054, 7.779, 10.372], [9.539, 5.99, 7.282], [3.376, 6.123, 7.902], [4.576, 9.999, 13.564], [9.442, 4.728, 10.869], [9.103, 8.836, 6.423], [3.131, 1.218, 11.839], [0.234, 1.734, 9.414], [10.342, 3.314, 7.322], [9.811, 1.341, 11.847], [6.86, 3.443, 11.722], [9.23, 7.217, 6.238], [6.632, 5.164, 14.032], [8.307, 0.729, 12.11], [5.015, 6.066, 10.124], [9.09, 4.496, 9.312], [0.366, 2.17, 10.958], [4.172, 0.146, 9.28], [5.049, 8.441, 13.699], [8.228, 4.274, 11.767], [9.971, 6.161, 11.263], [1.744, 7.175, 10.153], [0.338, 7.502, 10.976], [7.96, 9.428, 8.518], [1.873, 2.199, 11.49], [7.981, 10.104, 11.026], [6.523, 4.466, 6.026], [3.907, 4.44, 5.889], [3.986, 0.092, 6.135], [8.185, 8.882, 10.003], [1.427, 7.761, 6.06], [8.323, 10.082, 7.091], [2.418, 10.284, 11.935], [3.743, 7.888, 14.556], [5.176, 6.732, 6.127], [1.083, 5.178, 8.713], [6.45, 5.825, 8.244], [5.37, 0.556, 8.274], [4.308, 5.084, 16.615], [5.531, 2.207, 16.914], [7.524, 4.15, 22.869], [2.545, 6.112, 16.367], [9.988, 9.302, 17.727], [0.975, 8.355, 16.613], [7.525, 7.931, 24.248], [0.53, 6.685, 22.667], [4.025, 4.156, 22.879], [5.775, 5.267, 23.152], [4.023, 7.934, 24.254], [0.456, 9.675, 19.444], [5.775, 0.023, 23.161], [0.525, 4.155, 22.878], [9.274, 1.385, 24.641], [4.794, 6.965, 17.4], [2.274, 1.39, 24.648], [4.024, 2.686, 24.272], [5.775, 1.387, 24.639], [0.147, 7.276, 20.349], [0.399, 0.852, 20.533], [2.216, 0.142, 21.124], [2.275, 9.082, 24.685], [2.275, 3.835, 24.692], [7.397, 2.183, 18.814], [6.443, 8.478, 14.514], [9.271, 3.831, 24.69], [0.528, 9.409, 22.869], [4.017, 1.437, 22.685], [2.786, 0.284, 15.849], [2.273, 6.64, 24.632], [4.009, 1.216, 10.446], [7.523, 1.433, 22.683], [9.653, 2.845, 20.681], [9.782, 7.321, 18.418], [10.424, 0.739, 17.12], [8.139, 9.639, 18.652], [7.587, 9.146, 20.502], [6.466, 7.841, 19.576], [4.013, 6.685, 22.668], [9.602, 0.887, 15.251], [0.527, 7.932, 24.253], [5.777, 9.078, 24.68], [2.275, 0.028, 23.166], [7.525, 9.405, 22.862], [1.755, 6.996, 18.985], [9.186, 8.253, 21.132], [4.023, 9.41, 22.869], [5.196, 3.035, 18.873], [0.525, 2.686, 24.273], [7.771, 2.3, 20.767], [9.276, 6.635, 24.62], [0.712, 4.116, 20.079], [9.275, 5.266, 23.152], [2.274, 5.272, 23.157], [4.036, 0.065, 20.331], [3.966, 1.449, 19.008], [5.778, 3.832, 24.691], [8.923, 0.405, 21.002], [3.272, 3.33, 15.796], [5.773, 6.638, 24.619], [0.526, 1.437, 22.686], [7.525, 2.684, 24.269], [2.134, 5.045, 21.044], [3.698, 4.227, 18.433], [9.274, 9.076, 24.678], [9.847, 5.498, 20.637], [0.788, 6.264, 17.306], [9.276, 0.022, 23.162], [1.293, 2.186, 19.411], [7.523, 6.679, 22.665], [7.476, 3.058, 17.005], [8.672, 9.36, 16.078], [5.165, 9.724, 16.649], [5.97, 0.002, 21.005], [6.044, 3.407, 20.668], [4.164, 6.432, 20.008], [0.077, 9.854, 14.375], [2.043, 9.275, 13.787], [5.325, 5.452, 14.915], [4.84, 1.098, 15.174], [1.958, 4.017, 13.706], [8.641, 8.174, 14.158], [3.782, 9.026, 19.218], [6.737, 8.26, 17.335], [0.464, 2.398, 15.158], [0.91, 4.372, 18.078], [7.842, 1.697, 15.633], [6.121, 4.497, 17.614], [5.096, 7.742, 12.208], [3.225, 8.576, 17.08], [1.75, 2.3, 17.101], [10.207, 5.901, 15.412], [7.939, 6.782, 16.095]]}, "structure_after_r2SCAN": {"cell_angstrom": [10.5, 10.5, 30.0], "elements": "O O Si Si Si Si O Si O O O Si O O O O O O O O Si Si Si Si O O O O O O O Si O O O O O O Si O Si O O O Si Si Si Si O O Si Si Si O O O Si O O O O O O Si Si Si O O O O O O Hf O O O Hf O Hf O O Hf Hf O Hf O O O O Hf O Hf Hf O O O O O O O O O O O O O O O O Hf O O Hf Hf O Hf O O O O Hf Hf Hf O Hf Hf Hf Hf O O O O O O Hf O O O O Hf Hf O O Hf O O O O Ba O Th O Th Ba Th O Th O O O O O Th Th O O", "tags": "0100001111100111010100100100001000100110110110111110111110110001001100001121112222212221222111221122212121111112122221121212122112112221121121211111111111111111111111", "positions_angstrom": [[1.488, 1.186, 7.108], [6.088, 3.919, 12.893], [5.208, 3.607, 6.452], [2.001, 6.512, 8.673], [0.108, 1.765, 7.802], [2.524, 10.424, 6.882], [0.252, 3.654, 11.15], [8.983, 5.119, 15.707], [7.581, 6.202, 13.224], [3.809, 1.764, 13.186], [7.096, 1.722, 11.737], [10.142, 4.735, 8.102], [2.964, 9.984, 8.401], [9.723, 8.192, 10.041], [8.142, 0.065, 13.535], [9.002, 4.245, 17.061], [0.076, 7.246, 5.308], [0.558, 8.003, 12.443], [6.92, 10.474, 6.32], [7.898, 4.208, 14.83], [5.449, 0.636, 6.654], [6.545, 5.991, 6.594], [5.377, 7.608, 10.509], [3.738, 6.014, 6.317], [5.057, 3.62, 8.068], [6.278, 3.691, 10.214], [7.717, 6.801, 5.838], [5.443, 2.107, 5.975], [2.614, 6.814, 5.484], [1.752, 9.341, 5.95], [4.758, 9.047, 9.903], [5.653, 4.68, 9.132], [9.348, 0.839, 7.293], [1.266, 7.563, 7.677], [7.021, 7.661, 10.248], [9.539, 5.99, 7.282], [3.376, 6.123, 7.902], [4.722, 9.858, 13.486], [9.498, 4.617, 10.87], [9.103, 8.836, 6.423], [3.184, 1.095, 11.879], [0.274, 1.656, 9.399], [10.342, 3.314, 7.322], [9.727, 1.278, 11.768], [6.898, 3.32, 11.648], [9.23, 7.217, 6.238], [6.733, 5.031, 13.936], [8.252, 0.629, 12.046], [4.952, 5.994, 10.073], [9.093, 4.498, 9.311], [0.381, 2.055, 10.957], [4.172, 0.146, 9.28], [5.056, 8.276, 13.618], [8.34, 4.016, 11.762], [10.029, 6.038, 11.323], [1.755, 7.143, 10.165], [0.329, 7.415, 10.976], [7.96, 9.428, 8.518], [1.829, 1.985, 11.612], [8.043, 9.842, 11.115], [6.523, 4.466, 6.026], [3.907, 4.44, 5.889], [3.986, 0.092, 6.135], [8.181, 8.744, 9.948], [1.427, 7.761, 6.06], [8.323, 10.082, 7.091], [2.56, 10.114, 11.904], [3.717, 7.784, 14.441], [5.176, 6.732, 6.127], [1.083, 5.178, 8.713], [6.45, 5.825, 8.244], [5.37, 0.556, 8.274], [4.351, 4.895, 16.556], [5.367, 2.372, 16.735], [7.555, 3.836, 22.745], [2.678, 6.09, 16.332], [10.024, 9.111, 17.559], [1.016, 8.21, 16.417], [7.555, 7.617, 24.124], [0.56, 6.37, 22.543], [4.055, 3.842, 22.755], [5.806, 4.952, 23.028], [4.053, 7.62, 24.13], [0.454, 9.452, 19.297], [5.805, -0.292, 23.037], [0.555, 3.841, 22.754], [9.305, 1.071, 24.517], [4.868, 6.828, 17.31], [2.304, 1.076, 24.524], [4.055, 2.372, 24.148], [5.805, 1.073, 24.515], [0.132, 7.065, 20.169], [0.415, 0.615, 20.4], [2.225, -0.102, 21.0], [2.305, 8.768, 24.561], [2.305, 3.52, 24.568], [7.332, 2.053, 18.717], [6.453, 8.22, 14.439], [9.301, 3.516, 24.566], [0.558, 9.095, 22.745], [4.047, 1.123, 22.561], [2.913, 0.128, 15.793], [2.304, 6.326, 24.508], [4.002, 1.22, 10.439], [7.554, 1.118, 22.559], [9.655, 2.616, 20.578], [9.823, 7.108, 18.242], [10.393, 0.562, 17.015], [8.16, 9.37, 18.482], [7.622, 8.924, 20.351], [6.551, 7.563, 19.457], [4.043, 6.371, 22.544], [9.472, 0.758, 15.194], [0.557, 7.618, 24.129], [5.807, 8.764, 24.556], [2.305, -0.286, 23.042], [7.555, 9.091, 22.738], [1.796, 6.854, 18.887], [9.208, 8.031, 21.016], [4.053, 9.095, 22.745], [5.21, 2.955, 18.856], [0.555, 2.371, 24.149], [7.783, 2.082, 20.686], [9.306, 6.321, 24.496], [0.75, 3.878, 19.95], [9.305, 4.952, 23.028], [2.305, 4.958, 23.033], [4.07, -0.042, 20.265], [4.042, 1.332, 18.941], [5.808, 3.518, 24.567], [8.936, 0.168, 20.849], [3.042, 3.436, 15.747], [5.803, 6.324, 24.495], [0.557, 1.123, 22.562], [7.555, 2.369, 24.145], [2.188, 4.748, 20.929], [3.774, 4.192, 18.419], [9.304, 8.761, 24.554], [9.891, 5.267, 20.457], [0.906, 6.081, 17.18], [9.306, -0.292, 23.038], [1.288, 1.948, 19.257], [7.553, 6.365, 22.541], [7.434, 3.006, 16.954], [8.683, 9.209, 15.915], [5.35, 9.522, 16.577], [6.006, -0.247, 20.891], [6.064, 3.239, 20.658], [4.182, 6.341, 19.939], [0.003, 9.853, 14.21], [2.037, 9.292, 13.833], [5.503, 5.318, 14.923], [5.18, 0.815, 15.136], [1.831, 4.021, 13.652], [8.639, 8.09, 13.942], [3.842, 8.915, 19.155], [6.858, 7.884, 17.21], [0.371, 2.21, 15.047], [0.985, 4.214, 17.977], [7.629, 1.507, 15.641], [6.222, 4.469, 17.649], [5.107, 7.601, 12.126], [3.3, 8.432, 17.025], [1.748, 2.102, 16.919], [10.509, 5.419, 15.259], [8.306, 6.594, 15.814]]}, "run_times": ["melt and quench of 2 cells with the learned potential PET-MAD, 64 runs (166 atoms): 2,287 to 4,981 s each on 4 vCPUs (AMD EPYC, Intel Xeon).", "r²SCAN relaxation, 128 runs (166 atoms): 161 to 1,592 s each on 16 vCPUs (AMD EPYC, Intel Xeon).", "HSE06 single point, 4 runs (166 atoms): 442 to 631 s each on 16 vCPUs (AMD EPYC)."]}